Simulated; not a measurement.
{"formula": "C12H20N4O2", "space_group": "P-1", "property": "relaxed structure and formation energy", "method": {"name": "r²SCAN+rVV10", "program": "dft", "known_error": "On molecular and organic crystals with hydrogen in our tests, none with a Hubbard U, it put 14 formation energies 0.1 eV per atom below their measured enthalpies, and made volumes 5% too small, on average. Its competing phases and elements may have used any of our builds. Put on one zero, their energies agreed within 0.13 meV per atom in nine of ten, but about one magnetic run in fifty ended in another state."}, "notes": ["The hull is built from a list of measured and predicted phases of these elements, in the same method. Most of those were relaxed by a learned potential and then loosely by DFT, which in a few left the potential's cell as it was.", "The formation energy leaves out zero-point energy, which matters with so much hydrogen, and in our tests those of compounds rich in N–H bonds lay 0.06 to 0.19 eV per atom below their measured enthalpies.", "The cohesive energy is relative to free atoms, and not to free molecules.", "An organic compound can lie far above the hull and still keep, since its bonds change only over high barriers.", "The groups are judged by their atoms' distances, and leave out bonds to metals.", "A label such as C1 counts that element's sites, in the structure's order.", "The formation energy is relative to graphite, H₂ molecules, O₂ molecules and N₂ molecules.", "In a crystal of molecules, the gap in r²SCAN+rVV10 was typically 35 to 45% narrower than by G₀W₀ in our tests."], "structure": {"cell": {"a": 6.147, "b": 8.994, "c": 10.992, "alpha": 86.6, "beta": 86.95, "gamma": 88.41}, "sites": [["C", "2i", 0.007, 0.1171, 0.1379], ["C", "2i", 0.0175, 0.4783, 0.785], ["C", "2i", 0.0619, 0.7789, 0.9651], ["C", "2i", 0.1912, 0.9697, 0.809], ["C", "2i", 0.189, 0.869, 0.4024], ["C", "2i", 0.2527, 0.6151, 0.5], ["C", "2i", 0.2819, 0.6492, 0.0876], ["C", "2i", 0.2819, 0.752, 0.9881], ["C", "2i", 0.3363, 0.7724, 0.4829], ["C", "2i", 0.4278, 0.792, 0.6956], ["C", "2i", 0.4295, 0.2204, 0.568], ["C", "2i", 0.4672, 0.8157, 0.9115], ["H", "2i", 0.0229, 0.8718, 0.4427], ["H", "2i", 0.0764, 0.1782, 0.2094], ["H", "2i", 0.0976, 0.4146, 0.713], ["H", "2i", 0.1346, 0.5515, 0.8207], ["H", "2i", 0.1136, 0.4526, 0.2529], ["H", "2i", 0.0804, 0.6176, 0.5302], ["H", "2i", 0.1323, 0.0367, 0.1076], ["H", "2i", 0.1572, 0.0252, 0.7217], ["H", "2i", 0.1883, 0.8226, 0.3128], ["H", "2i", 0.2304, 0.0554, 0.8704], ["H", "2i", 0.247, 0.9829, 0.39], ["H", "2i", 0.2705, 0.5615, 0.4134], ["H", "2i", 0.345, 0.5491, 0.5666], ["H", "2i", 0.3212, 0.293, 0.515], ["H", "2i", 0.3749, 0.106, 0.5685], ["H", "2i", 0.4439, 0.4912, 0.1947], ["H", "2i", 0.4242, 0.2539, 0.6621], ["H", "2i", 0.3982, 0.3841, 0.8913], ["H", "2i", 0.403, 0.2666, 0.105], ["H", "2i", 0.4586, 0.0917, 0.0466], ["O", "2i", 0.3113, 0.843, 0.6013], ["O", "2i", 0.4384, 0.3123, 0.3077], ["N", "2i", 0.0697, 0.3016, 0.9578], ["N", "2i", 0.0699, 0.6198, 0.1173], ["N", "2i", 0.3848, 0.8726, 0.7951], ["N", "2i", 0.4543, 0.594, 0.1514]], "relaxed_in": "r²SCAN+rVV10", "before_relaxation": {"source": "a measured one from the Crystallography Open Database", "space_group": "P-1", "cell": {"a": 6.315, "b": 9.361, "c": 11.215, "alpha": 85.84, "beta": 86.79, "gamma": 87.73}, "sites": [["C", "2i", 0.0027, 0.1173, 0.1406], ["C", "2i", 0.013, 0.4687, 0.7914], ["C", "2i", 0.0656, 0.782, 0.9625], ["C", "2i", 0.1891, 0.9637, 0.8043], ["C", "2i", 0.2009, 0.869, 0.4073], ["C", "2i", 0.2513, 0.6244, 0.507], ["C", "2i", 0.2786, 0.6563, 0.0827], ["C", "2i", 0.2789, 0.7547, 0.9856], ["C", "2i", 0.3404, 0.7734, 0.4878], ["C", "2i", 0.426, 0.7915, 0.6973], ["C", "2i", 0.4322, 0.2267, 0.5624], ["C", "2i", 0.46, 0.8164, 0.9085], ["H", "2i", 0.0584, 0.8721, 0.442], ["H", "2i", 0.0619, 0.1713, 0.2007], ["H", "2i", 0.0974, 0.4162, 0.7344], ["H", "2i", 0.0997, 0.5358, 0.8251], ["H", "2i", 0.1016, 0.4806, 0.2478], ["H", "2i", 0.1066, 0.6316, 0.5378], ["H", "2i", 0.1113, 0.0498, 0.1125], ["H", "2i", 0.1564, 0.0061, 0.7256], ["H", "2i", 0.2016, 0.8313, 0.3299], ["H", "2i", 0.2175, 0.0408, 0.8538], ["H", "2i", 0.2543, 0.964, 0.3992], ["H", "2i", 0.2569, 0.5803, 0.4321], ["H", "2i", 0.334, 0.5671, 0.5631], ["H", "2i", 0.3468, 0.2919, 0.5136], ["H", "2i", 0.3794, 0.1319, 0.5627], ["H", "2i", 0.4219, 0.5394, 0.2085], ["H", "2i", 0.4261, 0.2563, 0.6427], ["H", "2i", 0.4256, 0.384, 0.8773], ["H", "2i", 0.429, 0.2567, 0.103], ["H", "2i", 0.4809, 0.1057, 0.0531], ["O", "2i", 0.3186, 0.8429, 0.6018], ["O", "2i", 0.4465, 0.3109, 0.3032], ["N", "2i", 0.0648, 0.2928, 0.9603], ["N", "2i", 0.0719, 0.63, 0.1141], ["N", "2i", 0.3797, 0.869, 0.7933], ["N", "2i", 0.4461, 0.5963, 0.1459]]}}, "values": {"formation_energy_eV_per_atom": -0.213, "energy_above_hull_meV_per_atom": 146, "cohesive_energy_eV_per_atom": 4.53, "band_gap_eV": 4.32, "gap_is_direct": false, "least_direct_gap_eV": 4.34, "density_g_per_cm3": 1.38, "volume_Å3_per_atom": 7.97, "magnetic_order": "none", "covalent_groups_of_non_metals_per_formula_unit": {"C12H20N4O2": 1}, "dimensions_of_bonding": 0, "is_polar": false, "nearest_neighbours_Å": {"H–N": 1.02, "C–H": 1.08, "C–O": 1.23, "C–N": 1.34, "C–C": 1.39}, "neighbours": {"C1": "2 H at 1.09 and 1.10 Å (107° apart) and 2 C at 1.50 and 1.53 Å (C–C–C 109°)", "C2": "3 H at 1.09 Å and 1 N at 1.44 Å", "C3": "1 N at 1.34 Å and 2 C at 1.40 and 1.50 Å", "C4 and C12": "2 H at 1.08 to 1.10 Å (107 to 108° apart), 1 N at 1.46 Å and 1 C at 1.49 to 1.53 Å (N–C–C 108 to 112°)", "C5, C6 and C11": "3 H at 1.09 Å and 1 C at 1.52 Å", "C7": "2 N at 1.36 and 1.37 Å and 1 C at 1.39 Å", "C8": "3 C (1 at 1.39, 1 at 1.40 and 1 at 1.49 Å)", "C9": "1 O at 1.48 Å and 3 C at 1.52 Å", "C10": "2 O at 1.23 and 1.34 Å and 1 N at 1.36 Å", "H1, H2, H3, H4, H5, H6, H7, H8, H9, H10, H11, H12, H13, H14, H15, H17, H19 and H20": "1 C at 1.08 to 1.10 Å", "H16": "1 N at 1.02 Å, facing 1 O at 1.97 Å (N–H···O 169°)", "H18": "1 N at 1.02 Å, facing 1 N at 2.24 Å (N–H···N 169°)", "O1": "2 C at 1.34 and 1.48 Å (120° apart)", "O2": "1 C at 1.23 Å", "N1": "1 C at 1.34 Å and 1 N at 1.37 Å (C–N–N 104°)", "N2": "2 C at 1.36 and 1.44 Å and 1 N at 1.37 Å", "N3": "3 C (1 at 1.36 and 2 at 1.46 Å)", "N4": "2 H at 1.02 Å (115° apart) and 1 C at 1.37 Å"}, "lowest_mixture_of_other_formulas": [{"formula": "NH3·H2O", "space_group": "Pbca", "share_of_atoms": 0.368, "formation_energy_eV_per_atom": -0.675}, {"formula": "C", "share_of_atoms": 0.289}, {"formula": "NH3", "space_group": "P2_13", "share_of_atoms": 0.21, "formation_energy_eV_per_atom": -0.365, "structure_is_from": "the Materials Project"}, {"formula": "CH4", "space_group": "I-43m", "share_of_atoms": 0.132, "formation_energy_eV_per_atom": -0.258, "structure_is_from": "the Materials Project"}], "energy_above_that_mixture_meV_per_atom": 146}, "measured": ["Measured at an unlisted temperature: a = 6.315 Å, b = 9.361 Å, c = 11.215 Å, α = 85.84°, β = 86.79° and γ = 87.73° (Guo et al., Acta Crystallographica E, 2010; COD 2225969). The relaxed volume is 8.2% smaller. In the measured cell, the relaxed fractional coordinates put every atom but H within 0.13 Å of its measured place, and every H within 0.50 Å. A measured place of H is often rough, above all where it was found with X-rays, which hardly see H and put it too near the atom that it is bonded to."], "notes_on_the_results": {"notes": ["DFT reaches this structure both by itself and after a learned potential has taken the relaxation's first steps. No distortion of lower symmetry was looked for, except any that an order of spins or orbitals brings, so the crystal may be unstable against one.", "Its volume ends 8% smaller than in the measured structure from which it began. The calculation leaves out thermal and zero-point expansion.", "The strongest bonds, judged by their lengths, form separate C₁₂H₂₀O₂N₄ groups, and the shortest contact between those is H–O at 1.97 Å. Between atoms other than H it is O–N at 2.98 Å.", "Another structure of this formula, a measured one (COD 2231315) in space group P2_1/c, made of separate C₆H₁₀ON₂ molecules, lies 1 meV per atom below the crystal, which counts as a tie, and its volume is about 3% larger.", "No moments survive from a start with parallel spins.", "The band gap is indirect, from a point near k = (−0.4, 0.33, 0.33) to a point near k = (0.39, 0.23, −0.31). The least direct gap lies at a point near k = (−0.4, 0.33, 0.44). Here k is in the reciprocal axes of the conventional cell."]}, "run_times": {"relaxation_and_ground_state": ["The learned potential PET-MAD, first guess at the structure, which DFT may not use (76 atoms): 49 s on 4 vCPUs (AMD EPYC).", "r²SCAN+rVV10 single point, 2 runs (76 atoms, 16 k-points, spin-polarised): 25 to 34 s each on 16 vCPUs (Intel Xeon).", "r²SCAN+rVV10 relaxation, 4 runs (76 atoms): from 25 s (12 k-points, 12 steps) to 49 s (16 k-points, 13 steps) on 16 vCPUs (Intel Xeon), summing to 2.3 min.", "r²SCAN+rVV10 single point with band energies, 3 runs (76 atoms, 18 k-points): from 10 s (bands at 31 k-points) to 19 s (bands at 15 k-points) on 16 vCPUs, summing to 47 s.", "Together these used 68 vCPU-minutes."]}}